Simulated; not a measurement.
{"formula": "MgCu3", "space_group": "I4/mmm", "property": "relaxed structure and formation energy", "method": {"name": "r²SCAN", "program": "dft", "known_error": "On alloys and other crystals with few anions or none in our tests, it missed measured formation enthalpies by 0.05 eV per atom and volumes by 1.5% on average. Its competing phases and elements may have used any of our builds. Put on one zero, their energies agreed within 0.13 meV per atom in nine of ten, but about one magnetic run in fifty ended in another state."}, "notes": ["A learned potential took the relaxation's first steps, and DFT finished it. No distortion of lower symmetry was looked for, except any that an order of spins or orbitals brings, so the crystal may be unstable against one.", "The hull is built from a list of measured and predicted phases of these elements, in the same method. Most of those were relaxed by a learned potential and then loosely by DFT, which in a few left the potential's cell as it was.", "In our tests the cohesive energies of 22 transition metals missed by 0.4 eV per atom on average, and a compound carries its elements' errors in proportion.", "The states at the Fermi level are averaged over about 0.1 eV.", "A label such as Cu1 counts that element's sites, in the structure's order.", "The formation energy is relative to hcp Mg and fcc Cu.", "The relaxed crystal is itself among the listed phases, one from the Materials Project."], "values": {"formation_energy_eV_per_atom": -0.028, "energy_above_hull_meV_per_atom": 67, "cohesive_energy_eV_per_atom": 3.38, "band_gap_eV": 0.0, "states_at_fermi_level_per_eV_per_atom": 0.29, "unenhanced_sommerfeld_coefficient_mJ_per_K2_per_mol_of_atoms": 0.68, "density_g_per_cm3": 6.9, "volume_Å3_per_atom": 12.92, "magnetic_order": "none", "dimensions_of_bonding": 3, "is_polar": false, "nearest_neighbours_Å": {"Cu–Cu": 2.63, "Mg–Cu": 2.63}, "neighbours": {"Mg": "12 Cu at 2.63 Å [cuboctahedron]", "Cu1": "8 Cu at 2.63 Å and 4 Mg at 2.63 Å [cuboctahedron]", "Cu2": "4 Mg at 2.63 Å and 8 Cu at 2.63 Å [cuboctahedron]"}, "shortest_distances_of_other_pairs_Å": {"Mg–Mg": 3.73}, "lowest_mixture_of_other_formulas": [{"formula": "MgCu2", "space_group": "Fd-3m", "share_of_atoms": 0.75, "formation_energy_eV_per_atom": -0.126, "structure_is_from": "the Materials Project"}, {"formula": "Cu", "share_of_atoms": 0.25}], "energy_above_that_mixture_meV_per_atom": 67}, "structure": {"cell": {"a": 3.725, "c": 7.45}, "sites": [["Mg", "2a", 0, 0, 0], ["Cu", "2b", 0, 0, 0.5], ["Cu", "4d", 0, 0.5, 0.25]], "relaxed_in": "r²SCAN", "before_relaxation": {"source": "a calculated one from the Alexandria database", "space_group": "Immm", "cell": {"a": 3.73, "b": 3.85, "c": 7.471}, "sites": [["Mg", "2a", 0, 0, 0], ["Cu", "2c", 0.5, 0.5, 0], ["Cu", "4j", 0.5, 0, 0.2519]]}}, "notes_on_the_results": {"notes": ["The crystal's relaxation began in space group Immm with 4 atoms in the primitive cell, and ended within 0.03 Å of the higher symmetry of space group I4/mmm.", "Another structure of this formula, one built by analogy with a form of MgAu₃, in space group P6_3/mmc, lies 9 meV per atom below the crystal. That structure has a formation energy of −0.037 eV per atom and 13.0 Å³ per atom, and is listed with 8 atoms in its primitive cell. On its own mesh of k-points, that structure's gap is zero in r²SCAN.", "No lower state came from starting with parallel spins."]}, "run_times": {"relaxation_and_ground_state": ["The learned potential PET-MAD, first guess at the structure, which DFT may not use (4 atoms): 9 s on 4 vCPUs (AMD EPYC).", "r²SCAN single point, 4 runs (4 atoms): from 6 s to 11 s (both of those: 600 k-points, spin-polarised, light settings) on 4 vCPUs (Intel Xeon), summing to 32 s.", "r²SCAN relaxation (4 atoms, 720 k-points, 8 steps): 14 s on 4 vCPUs (Intel Xeon).", "r²SCAN relaxation (4 atoms, 3,888 k-points, 7 steps): 13 s on 16 vCPUs (Intel Xeon).", "r²SCAN single point with band energies (4 atoms, 864 k-points, bands at 336 k-points): 12 s on 4 vCPUs (Intel Xeon).", "Together these used 7.9 vCPU-minutes."]}}